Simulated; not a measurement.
{"formula": "Bi", "space_group": "R-3m", "property": "relaxed structure and ground state", "method": {"name": "rVV10", "program": "VASP 6.6.1", "in_general": "The crystal is relaxed with density functional theory in VASP, a plane-wave PAW code, using rVV10, a nonlocal van der Waals functional, with spin. DFT starts from a learned potential's guess (PET-MAD or PET-OMat) where that lies near the starting structure, and from the starting structure too where the guess goes far. A few collinear magnetic orders are tried wherever a moment survives, and the relaxation keeps the starting symmetry unless such an order lowers it. All this is at 0 K, for perfectly ordered crystals, without zero-point energy, spin–orbit coupling or a Hubbard U. VASP gives the energies, forces and stresses, and our own optimiser moves the atoms and the cell, with the stress corrected for the finite cutoff."}, "values": {"volume_Å3_per_atom": 37.38, "density_g_per_cm3": 9.28, "formation_energy_eV_per_atom": 0.0, "band_gap_eV": 0.0, "magnetic_order": "none"}, "structure": {"cell": {"a": 4.632, "c": 12.072}, "sites": [["Bi", "6c", 0, 0, 0.2344]], "relaxed_in": "rVV10", "starting_structure": "a measured one from the Crystallography Open Database", "before_relaxation": {"space_group": "R-3m", "cell": {"a": 4.546, "c": 11.862}, "sites": [["Bi", "6c", 0, 0, 0.2339]]}}, "measured": ["Measured at 298 K: a = 4.546 Å and c = 11.862 Å (Schiferl and Barrett, Journal of Applied Crystallography, 1969; COD 9009658). The relaxed volume is 5.7% larger. In the measured cell, the relaxed fractional coordinates put every atom within 0.01 Å of its measured place."], "notes_on_the_results": {"notes": ["Relaxed Bi: space group R-3m, 2 atoms in the primitive cell, 37.38 Å³ per atom, 9.28 g/cm³", "Neighbours: Bi has 6 Bi (3 at 3.14 and 3 at 3.58 Å) [octahedron, uneven bonds, angles 80 to 95°].", "The strongest bonds, judged by their lengths, form a three-dimensional network, which would be layers without the Bi–Bi bonds of 3.58 Å or more.", "Formation energy: 0.000 eV per atom, from rhombohedral Bi (space group R-3m).", "Magnetism: no moments survive from a start with parallel spins.", "Band gap (rVV10): none, as the valence and conduction bands overlap, by at least 0.33 eV. The density of states at the Fermi level, averaged over about 0.1 eV, is 0.09 per eV per atom."]}, "run_times": {"this_calculation": ["VASP, rVV10 single point (2 atoms, 4×4×4 k-mesh, spin-polarised, light settings): 21 s on 16 vCPUs (Intel Xeon).", "The learned potential PET-OMat, finite-difference Hessian to precondition DFT's relaxation, 2 runs (2 atoms): 9 s each on 4 vCPUs (Intel Xeon).", "VASP, rVV10 relaxation, 2 runs (2 atoms): 43 s (320 k-points, 4 steps) and 56 s (5×5×5 k-mesh, 5 steps) on 16 vCPUs.", "VASP, rVV10 single point with band energies (2 atoms, 320 k-points, bands at 824 k-points): 94 s on 16 vCPUs (AMD EPYC).", "Together these used 58 vCPU-minutes."]}}